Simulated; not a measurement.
{"formula": "CuAu3GaAl", "space_group": "P2_1/m", "property": "plasma frequency and Fermi velocity", "method": {"name": "r²SCAN", "program": "The DFT code and BoltzTraP2 26.3.1", "known_error": "In our tests on 28 metals, its plasma frequencies missed the measured ones by 13% in the median and were mostly too high, most of all in the magnets Fe and FeSn, at 1.7 and 2.6 times the measured."}, "notes": ["BoltzTraP2 interpolated the bands from 2109 irreducible k-points. The sums over the Fermi surface are at 300 K, without spin–orbit coupling. The plasma frequency is Drude's, unscreened. All electrons are taken to have one mean free path λ, which isn't calculated. Correlations that make electrons heavier are left out."], "structure": {"cell": {"a": 6.578, "b": 3.597, "c": 8.59, "beta": 107.82}, "sites": [["Cu", "2e", 0.014, 0.25, 0.1092], ["Au", "2e", 0.3153, 0.25, 0.9194], ["Au", "2e", 0.3363, 0.25, 0.3961], ["Au", "2e", 0.7479, 0.25, 0.3537], ["Ga", "2e", 0.676, 0.25, 0.8411], ["Al", "2e", 0.9754, 0.25, 0.6547]], "relaxed_in": "r²SCAN", "starting_structure": "a calculated one from the Alexandria database"}, "values": {"plasma_frequency_eV": 5.9, "rms_fermi_velocity_1e5_m_per_s": 9.6, "resistivity_times_mean_free_path_1e-16_ohm_m2": 14.3, "lowest_plasma_frequency_eV": 5.38, "highest_plasma_frequency_eV": 6.24, "resistivity_times_mean_free_path_along_best_axis_1e-16_ohm_m2": 12.6, "resistivity_times_mean_free_path_along_worst_axis_1e-16_ohm_m2": 17.0}, "ground_state": {"method": "r²SCAN", "program": "dft", "energy_above_hull_meV_per_atom": 59, "magnetic_order": "none"}, "notes_on_the_results": {"notes": ["The plasma frequency is 6.24 eV at 20° from a, 6.04 along b and 5.38 at 20° from the normal to the ab plane, with a root mean square of 5.90. On their own k-mesh, these sums have 0.23 states per eV and atom at the Fermi level.", "The resistivity times λ is 12.6 × 10⁻¹⁶ Ω m² at 14° from a, 14.1 along b and 17.0 at 14° from the normal to the ab plane, with a harmonic mean of 14.3."]}, "run_times": {"this_property": ["r²SCAN single point with band energies, 9 runs (12 atoms, 240 k-points): from 17 s (bands at 105 k-points) to 35 s (bands at 703 k-points) on 16 vCPUs, summing to 3.7 min.", "BoltzTraP2, band interpolation and Boltzmann transport, 4 runs (12 atoms, 7 bands): from 8 s (105 irreducible k-points) to 27 s (2,109 irreducible k-points) on 4 vCPUs (AMD EPYC), summing to 68 s.", "Together these used 63 vCPU-minutes."]}}